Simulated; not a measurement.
{"formula": "CsAgSiAs2", "space_group": "Cmme", "property": "effective masses", "method": {"name": "r²SCAN+rVV10 without spin–orbit coupling or phonons, as the bare bands' conductivity masses, averaged over each edge's carriers at 300 K", "program": "The DFT code and BoltzTraP2 26.3.1", "known_error": "In our tests against HSE06 with spin–orbit coupling, r²SCAN's mean masses were 8% off for the electrons of 12 semiconductors and 13% off for the holes of nine, which were mostly too light."}, "notes": ["A carrier's mass is the harmonic mean over directions.", "The distance to the next band is the least at one k-point, among the states within 0.1 eV of the edge."], "caution": "The crystal's structure or ground state is in some doubt; see the notes after the results.", "values": {"electron_mass_mₑ": 0.23, "electron_masses_by_direction_mₑ": {"along a": 0.12, "along c": 0.27, "along b": 1.2}, "electron_density_of_states_mass_mₑ": 0.32, "effective_density_of_conduction_states_at_300_K_per_cm3": 4.6e+18, "conduction_bottom_at": "Γ", "distance_to_the_next_conduction_band_eV": 1.05, "hole_mass_mₑ": 0.32, "hole_masses_by_direction_mₑ": {"along a": 0.12, "along b": 1.4, "along c": 2.3}, "hole_density_of_states_mass_mₑ": 0.7, "effective_density_of_valence_states_at_300_K_per_cm3": 1.5e+19, "valence_top_at": "Γ", "distance_to_the_next_valence_band_eV": 0.34}, "structure": {"cell": {"a": 6.142, "b": 13.63, "c": 6.817}, "sites": [["Cs", "4g", 0, 0.25, 0.2381], ["Ag", "4c", 0, 0, 0], ["Si", "4b", 0.25, 0, 0.5], ["As", "8m", 0, 0.0942, 0.6868]], "relaxed_in": "r²SCAN+rVV10", "starting_structure": "a calculated one from the Alexandria database"}, "ground_state": {"method": "r²SCAN+rVV10", "program": "dft", "energy_above_hull_meV_per_atom": 8, "magnetic_order": "none"}, "notes_on_the_results": {"notes": ["The remaining notes are on the crystal's structure and ground state.", "At its size, the gap in r²SCAN+rVV10 is typically 20 to 40% too narrow, by our tests, and can be under half the real one."]}, "run_times": {"this_property": ["r²SCAN+rVV10 single point with band energies, 6 runs (10 atoms, 96 k-points): from 11 s (bands at 40 k-points) to 21 s (bands at 258 k-points) on 16 vCPUs (Intel Xeon), summing to 1.7 min.", "BoltzTraP2, band interpolation and Boltzmann transport (10 atoms, 3 bands, 715 irreducible k-points): 14 s on 4 vCPUs (AMD EPYC).", "Together these used 28 vCPU-minutes."]}}